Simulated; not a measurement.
{"formula": "Ba2TaO4", "space_group": "I4/mmm", "property": "electric field gradients and quadrupole couplings", "method": {"name": "r²SCAN", "program": "dft", "known_error": "In our tests on 74 crystals, 83 quadrupole couplings of various elements lay typically 10% from the measured ones, and within 25% four times in five, though small ones can be far off."}, "notes": ["The gradients are for atoms at rest. Vzz is the tensor's principal value of largest size. A coupling is the size of eQVzz/h, for the isotope's tabulated quadrupole moment Q (Stone, IAEA, INDC(NDS)-0833, 2021). A site's number counts its element's sites in the structure's order.", "Spin–orbit coupling is left out, which can move the gradients at and beside Ta. In our tests it moved some heavy elements' by next to nothing, and Bi's in Bi₂Se₃ by over half."], "caution": "Some of these results are doubtful; see the notes after them.", "structure": {"cell": {"a": 4.086, "c": 13.428}, "sites": [["Ba", "4e", 0, 0, 0.3507], ["Ta", "2a", 0, 0, 0], ["O", "4c", 0, 0.5, 0], ["O", "4e", 0, 0, 0.1507]], "relaxed_in": "r²SCAN", "starting_structure": "a calculated one from the Alexandria database"}, "values": {"sites": {"Ba": {"Vzz_1e21_V_per_m2": -3.74, "asymmetry": 0.0, "isotope": "137Ba", "quadrupole_coupling_size_MHz": 21.3, "highest_NQR_line_MHz": 10.7}, "Ta": {"Vzz_1e21_V_per_m2": -8.26, "asymmetry": 0.0, "isotope": "181Ta", "quadrupole_coupling_size_MHz": 634, "highest_NQR_line_MHz": 136}, "O1": {"Vzz_1e21_V_per_m2": 1.69, "asymmetry": 0.24, "Vzz_axis": "at right angles to c (towards a neighbouring Ta)", "isotope": "17O", "quadrupole_coupling_size_MHz": 1.05, "highest_NQR_line_MHz": 0.31}, "O2": {"Vzz_1e21_V_per_m2": -0.89, "asymmetry": 0.0, "Vzz_axis": "along c (towards a neighbouring Ta)", "isotope": "17O", "quadrupole_coupling_size_MHz": 0.553, "highest_NQR_line_MHz": 0.166}}}, "ground_state": {"method": "r²SCAN", "program": "dft", "energy_above_hull_meV_per_atom": 37, "magnetic_order": "none"}, "notes_on_the_results": {"notes": ["By Löwdin's projections, O1's p orbital along the axis of Vzz holds 1.62 electrons, and the two across it 1.67 each on average; O2's p orbital along the axis of Vzz holds 1.66 electrons, and the two across it 1.66 each on average. These counts move charge from anions to cations, so they compare only between sites with like neighbours, and to about 0.03 electron. In our tests an imbalance of under 0.2 electron followed the gradient poorly.", "At Ba and Ta, a coarser mesh of k-points may change the gradient by up to a quarter, or by 0.04 × 10²¹ V/m² where it is small."]}, "run_times": {"this_property": ["r²SCAN single point with electric field gradients (7 atoms, 3,456 k-points): 8 s on 16 vCPUs (AMD EPYC).", "r²SCAN single point with electric field gradients (7 atoms, 1,728 k-points): 16 s on 4 vCPUs (AMD EPYC).", "r²SCAN single point (7 atoms, 800 k-points): 13 s on 4 vCPUs (AMD EPYC).", "Together these used 4.1 vCPU-minutes."]}}